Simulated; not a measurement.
{"formula": "MnCr(PO4)2", "space_group": "P1", "property": "magnetic ground state among collinear orders", "method": {"name": "r²SCAN+U (U = 1.7 eV on Mn and 1 eV on Cr)", "program": "dft", "known_error": "On oxides and halides with a U in our tests, it told rightly whether a magnet has a net moment or is an antiferromagnet in 158 of 184, missed measured ordered moments by 0.3 μB on average, and gave an order to 10 of 11 that really have none. Its competing phases and elements may have used any of our builds. Put on one zero, their energies agreed within 0.13 meV per atom in nine of ten, but about one magnetic run in fifty ended in another state."}, "notes": ["The moments are spins alone, and a site's is that within a sphere whose radius is about 0.4 of its atom's shortest bond.", "A label such as Mn1 counts that element's sites, in the structure's order.", "In our tests on oxides, the gap in r²SCAN with a U missed measured ones by 0.5 eV on average, and was about as often too wide as too narrow.", "With a U, an order of the d orbitals can distort a crystal far more than it really does."], "caution": "Some of these results are doubtful; see the notes after them.", "values": {"magnetic_order": "antiferromagnetic", "kind_of_order_is_decided_in_this_method": true, "net_moment_μB_per_formula_unit": 0.0, "site_moments_μB": {"Mn1": [3.27, -3.27], "Mn2": [3.29, -3.29], "Mn3": [3.26, -3.26], "Cr1": [2.48, -2.48], "Cr2": [2.35, -2.35], "Cr3": [2.47, -2.47], "O9": [0.04, -0.04], "O8": [0.03, -0.03], "O1": [0.05, -0.05]}, "list_of_orders": [{"order": "spins opposed in all of the Cr2–Cr3 pairs at 2.85 Å, all of the Cr1–Mn2 pairs at 2.89 Å, all of the Cr3–Mn1 pairs at 2.89 Å, all of the Mn1–Mn2 pairs at 4.24 Å, all of the Cr1–Mn1 pairs at 4.89 Å and all at 4.92 Å", "energy_meV_per_magnetic_atom": -9.5}, {"order": "the ground state's order (spins opposed in all of the Cr2–Cr3 pairs at 2.85 Å, all of the Cr1–Mn2 pairs at 2.89 Å, all of the Cr3–Mn1 pairs at 2.89 Å, all of the Mn1–Mn2 pairs at 4.24 Å, none of the Cr1–Mn1 pairs at 4.89 Å and all at 4.92 Å)", "energy_meV_per_magnetic_atom": -9.4}, {"order": "spins opposed in all of the Cr2–Cr3 pairs at 2.85 Å, all of the Cr1–Mn2 pairs at 2.89 Å, all of the Cr3–Mn1 pairs at 2.89 Å, none of the Mn1–Mn2 pairs at 4.24 Å, none of the Cr1–Mn1 pairs at 4.89 Å and none at 4.92 Å", "energy_meV_per_magnetic_atom": -7.9}, {"order": "Cr opposed to Mn (spins opposed in none of the Cr2–Cr3 pairs at 2.85 Å, all of the Cr1–Mn2 pairs at 2.89 Å, all of the Cr3–Mn1 pairs at 2.89 Å, none of the Mn1–Mn2 pairs at 4.24 Å, all of the Cr1–Mn1 pairs at 4.89 Å and all at 4.92 Å)", "energy_meV_per_magnetic_atom": -4.0}, {"order": "parallel spins", "energy_meV_per_magnetic_atom": 0}]}, "structure": {"cell": {"a": 8.191, "b": 8.252, "c": 8.415, "alpha": 61.4, "beta": 62.13, "gamma": 62.13}, "sites": [["Mn", "1a", 0, 0, 0], ["Mn", "1a", 0.207, 0.215, 0.215], ["Mn", "1a", 0.4902, 0.5081, 0.5018], ["Cr", "1a", 0.3485, 0.3594, 0.36], ["Cr", "1a", 0.7061, 0.7172, 0.7204], ["Cr", "1a", 0.8475, 0.8628, 0.8583], ["P", "1a", 0.0973, 0.8116, 0.4099], ["P", "1a", 0.2996, 0.6099, 0.9108], ["P", "1a", 0.4006, 0.1125, 0.8062], ["P", "1a", 0.5992, 0.9058, 0.313], ["P", "1a", 0.8075, 0.3995, 0.1053], ["P", "1a", 0.8895, 0.3194, 0.6088], ["O", "1a", 0.0222, 0.843, 0.2634], ["O", "1a", 0.0928, 0.7722, 0.9291], ["O", "1a", 0.0974, 0.3068, 0.465], ["O", "1a", 0.1679, 0.9723, 0.3666], ["O", "1a", 0.2451, 0.0401, 0.8396], ["O", "1a", 0.261, 0.6071, 0.4236], ["O", "1a", 0.2798, 0.4518, 0.1164], ["O", "1a", 0.328, 0.5458, 0.7591], ["O", "1a", 0.3653, 0.1812, 0.9572], ["O", "1a", 0.4194, 0.2686, 0.6003], ["O", "1a", 0.4385, 0.112, 0.2978], ["O", "1a", 0.4571, 0.6787, 0.8769], ["O", "1a", 0.5257, 0.7519, 0.3451], ["O", "1a", 0.6018, 0.4102, 0.2504], ["O", "1a", 0.6069, 0.9534, 0.7895], ["O", "1a", 0.6632, 0.8633, 0.4732], ["O", "1a", 0.7396, 0.3699, 0.5208], ["O", "1a", 0.7524, 0.9271, 0.1089], ["O", "1a", 0.7914, 0.608, 0.9514], ["O", "1a", 0.837, 0.4683, 0.6933], ["O", "1a", 0.8642, 0.2426, 0.0275], ["O", "1a", 0.8987, 0.1111, 0.7564], ["O", "1a", 0.9474, 0.7917, 0.6155], ["O", "1a", 0.9601, 0.3629, 0.1823]], "relaxed_in": "r²SCAN+U (U = 1.7 eV on Mn and 1 eV on Cr)", "starting_structure": "a calculated one from the Alexandria database"}, "ground_state": {"method": "r²SCAN+U", "program": "dft", "energy_above_hull_meV_per_atom": 79}, "notes_on_the_results": {"notes": ["By their coarse meshes of k-points, the list's energies can be several meV off.", "The crystal's relaxation began in space group R3 with 36 atoms in the primitive cell, and didn't keep that symmetry.", "Another structure of this formula, one from the Materials Project in space group P2_1/m, lies 53 meV per atom below the crystal.", "Spins are opposed in all of the Cr2–Cr3 pairs at 2.83 Å and in all of the Cr1–Mn2 pairs at 2.87 Å. The spins form alternating (101) layers, 1.7 to 2.5 Å apart.", "This is the lowest state found from 48 collinear starts. The list's distances and energies, per Mn or Cr atom, are from rougher runs with fewer k-points, on the structure relaxed from parallel spins. With the two compared states relaxed and with the full k-points, this state lies 10.5 meV per Mn or Cr atom below parallel spins. The list leaves out further states, from −7.5 up.", "The electrons with a U may settle in several states, and this is the lowest that a search found in this cell. The orbitals with a U have less symmetry than the starting structure, and the atoms were free to follow. A run that starts from free atoms' orbitals, with high parallel spins, ends instead in a metal. That lies 4 meV per atom above the lowest state that a search of the orbitals finds, with both on a starting guess that a learned potential had relaxed and DFT hadn't."]}}